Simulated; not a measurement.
{"formula": "Hf3RhC", "space_group": "Cmcm", "property": "orbital make-up of the electronic states", "method": {"name": "r²SCAN, with Löwdin's projections of the states", "program": "our DFT code", "known_error": "In our tests on 61 crystals, our DFT code and VASP agreed within 0.05 eV on a centre and 1 point on a share nine times in ten, but another choice of orbitals often changes a share by 10 to 60% of itself, and typically moves a centre by 0.1 eV, or by 0.3 for an early metal's d and 0.7 for a metal's p."}, "notes": ["Our DFT code projects the states on free atoms' orbitals, made orthogonal by Löwdin's method, and our own script averages over energy, so counts and shares are approximate.", "A shell's centre is the mean energy of the middle 80% of its filled states, over all its element's atoms, and its marks are the means around their 10% and 90% points. Its count includes its share of the bonds, so a formally empty shell has one too.", "Energies are from the Fermi level, and states are counted down to −12 eV, or −17 for Hf 5d and C 2p. A shell may have gaps between its marks, so its centre is a mean and needn't be a level. Weight in a distant band can pull a mark far out, and the centre too.", "Densities of states are of both spins, and are converged to about 5%, except beside narrow peaks and in dips. Those at the Fermi level are averaged over about 0.1 eV, so beside a steep edge they take in its tail.", "The rest of the states lies in shells that aren't named, such as most elements' outer s, or in no orbital, as between the atoms. Most metals' empty p shells aren't projected on, so their neighbours' counts and shares take in part of that weight.", "These states are calculated without spin–orbit coupling, which would split Hf 5d."], "structure": {"cell": {"a": 3.263, "b": 11.611, "c": 8.81}, "sites": [["Hf", "4c", 0, 0.058, 0.25], ["Hf", "8f", 0, 0.3711, 0.0603], ["Rh", "4c", 0, 0.7461, 0.25], ["C", "4a", 0, 0, 0]], "relaxed_in": "r²SCAN", "starting_structure": "a calculated one from the Open Quantum Materials Database"}, "values": {"filled_shells": {"Hf 5d": {"electrons_per_atom": 2.9, "centre_eV": -2.4, "lower_mark_eV": -6.1, "upper_mark_eV": -0.3}, "Rh 4d": {"electrons_per_atom": 8.3, "centre_eV": -2.99, "lower_mark_eV": -4.0, "upper_mark_eV": -1.8}, "C 2p": {"electrons_per_atom": 3.4, "centre_eV": -3.29, "lower_mark_eV": -5.2, "upper_mark_eV": -1.5}}, "states_at_the_fermi_level_per_eV_per_atom": 0.91, "mean_states_per_eV_per_atom_in_ranges_from_the_fermi_level": {"−1.5 to 0 eV": 0.66, "−0.3 to 0 eV": 0.87, "0 to 0.3 eV": 0.6, "0 to 1.5 eV": 0.52}, "shares_at_the_fermi_level_percent": {"Hf 5d": 72, "Rh 4d": 12, "C 2p": 3, "the rest": 13}, "states_at_the_fermi_level_per_eV_per_atom_of_its_element": {"Hf 5d": 1.09, "Rh 4d": 0.53, "C 2p": 0.14}}, "ground_state": {"method": "r²SCAN", "program": "our DFT code", "energy_above_hull_meV_per_atom": 34, "magnetic_order": "none"}, "notes_on_the_results": {"notes": ["Within 1.5 eV of the Fermi level the density of states, per eV and atom and averaged over about 0.1 eV, is highest (0.96) at −0.05 eV. It stays above half of that from −1.53 to +0.23 eV, which reaches beyond those 1.5 eV. Within 1.5 eV of the Fermi level it is lowest (0.39) at +0.55 eV."]}, "run_times": {"this_property": ["Our DFT code, r²SCAN single point with density of states (10 atoms, 484 k-points, 3,528-point k-mesh for the density of states): 75 s on 16 vCPUs (AMD EPYC)."]}}